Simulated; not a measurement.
{"fragment": "Ti(NH2)I", "formula": "TiH2NI", "face": "TiN(100)", "about": "Part of a network of reactions for the thermal atomic layer deposition of TiN on itself. The slab was cut from the crystal at rev-vdW-DF2's lattice (a = 4.230 Å), and is 6.4 Å thick, with its lowest 50% of atoms held and N and Ti outermost. In rev-vdW-DF2 it had the lowest surface energy of 6 endings with the film's own formula, of 6 low-index faces that aren't polar, each in its smallest cell. In rev-vdW-DF2's tests of this slab with Cl, CO and an adatom, a finer k-mesh than the energies' moved an energy of adsorption by up to 0.03 eV (1.4%), a wider cell (where the site was the same) by 0.010 eV (0.5%), and more held layers by 0.12 eV (6.2%), where the percentages are of those energies' mean size. Its low work function can bring the program's warning of density in the vacuum, but 7.5 Å more vacuum moved the energies of NH₃, NH₂ and Br by under 0.001 eV (0.1% of their binding). Vibrations are taken on a rigid slab, so by the reduced mass the stretch of a bond to one of its N, other than H's, can be a quarter or more too low.", "method": "Plane-wave PAW DFT. rev-vdW-DF2 made the structures and vibrations, from starts that learned potentials proposed, and r²SCAN+rVV10, optB88-vdW and RPBE are single points on those structures. optB88-vdW is close kin to rev-vdW-DF2, so their agreement shows little, and RPBE has no dispersion, so it binds large fragments too weakly. A star marks what is adsorbed. Each fragment is alone in its cell on a clean face, where a film that grows is crowded and rough. Energies are electronic, with no zero-point energy unless they say so. The slab is Ti48N48, with its lowest 48 atoms held, in a cell of 1.07 nm² by 22.5 Å, with a dipole correction. Its k-mesh is 2×2 shifted for structures and 3×3 for energies, which are extrapolated from a Gaussian smearing of 0.2 eV. Each energy had a search for lower electronic states. rev-vdW-DF2's also tested for a magnet, and the other methods have spin only where it found one. Free molecules and solids were relaxed in rev-vdW-DF2 too, in cells and meshes of their own, and each method has one cutoff for them and the slab. Atoms count as bonded within 1.22 times the sum of their covalent radii plus 0.1 Å, and hollows of different stacking aren't told apart. Wavenumbers are with the slab held still, so by the reduced mass the stretch of a bond to one of its atoms is too low, by up to about half where that atom is much the lighter.", "search": "The learned potential PET-MAD relaxed 112 starts, which were made by docking it at random sites. It then tried 64 changes to the lowest. Another learned potential relaxed 144 more starts. DFT relaxed 2 of the proposed structures.", "known_errors": ["Against 9 binding energies of H, O and small molecules on Ru, Rh and Ir, derived from measurements, the mean absolute error was 0.33 eV (29% of the mean size) in rev-vdW-DF2, 0.49 (43%) in r²SCAN+rVV10, 0.33 (29%) in optB88-vdW and 0.29 (25%) in RPBE. In rev-vdW-DF2, all of them were too strong. RPBE's error is mostly that of NH₃ and two alkanes, which it binds too weakly or not at all. In rev-vdW-DF2, 7 differences between them of over 0.2 eV (0.61 on average) were 25% off, and 100% had the right sign. So rev-vdW-DF2 missed our pass mark (0.2 eV and 25%, with differences under 50% off and 85% right in sign). Trends between faces are barely tested. No measured case had a halogen, a precursor or a large ligand, or was on Mo or a compound.", "In all 26 whole reactions that were checked against tabulated enthalpies (of metal halides, carbonyls and RuO₄), all four methods put the way from the gaseous precursor to the film too far uphill, by a mean 1.6 to 1.9 eV a molecule (47% to 57% of the mean size). Their spread doesn't show this error, and how it's shared among the steps is unknown.", "A random 75 early fragments were searched again, about three times as hard and from another seed. In rev-vdW-DF2 that found a state over 0.1 eV lower (3% of a mean formation energy) in 6 of them, by at most 0.8 eV. The larger ones among them had had about 50 to 65 starts on PET-MAD, where later ones have 112."], "formation_energy_eV": {"reaction": "Ti(solid) + HI(g) + NH3(g) → Ti(NH2)I* + H2(g)", "rev-vdW-DF2": -2.86, "r²SCAN+rVV10": -3.21, "optB88-vdW": -3.09, "RPBE": -1.82, "range": "1.39 eV, 51% of their mean size (0.35 eV without RPBE)", "signs": "agree"}, "in_rev-vdW-DF2": {"bonded": "Ti to 1 N and 4 Ti; I to 1 Ti; N to 1 Ti", "bonds_to_the_slab_Å": {"Ti1–N(s)": [1.89], "Ti1–Ti(s)": [2.89, 2.95, 2.95, 3.01], "I2–Ti(s)": [3.08], "N3–Ti(s)": [2.23]}, "own_bonds_Å": {"Ti1–I2": 2.68, "Ti1–N3": 2.01, "N3–H4": 1.02, "N3–H5": 1.02}, "bader_charge_e": -0.05, "bader_charges_e": {"Ti1": 1.17, "I2": -0.63, "N3": -1.29, "H4": 0.35, "H5": 0.35}, "work_function_eV": {"clean": 3.17, "with_it": 3.52}, "d_band_centre_of_the_bonded_atoms_when_clean_eV": 0.79, "largest_move_of_a_slab_atom_Å": 0.15, "wavenumbers_cm-1": "31 53 84 92 136 217 295 360 429 550 569 591 1445 3349 3438", "poses_and_their_eV_above_it_on_the_structures_mesh": [["Ti to 1 N and 4 Ti; I to 1 Ti; N to 1 Ti", 0.0], ["Ti to 2 N and 2 Ti; I to 1 Ti; N to 1 Ti", 0.72]], "structure_Å": "Ti1 0.00 0.00 1.89; I2 -0.48 2.39 3.00; N3 0.39 -1.95 2.19; H4 1.30 -2.21 2.60; H5 -0.34 -2.54 2.61; Ti(s) -0.45 2.22 -0.08; Ti(s) -2.17 -0.38 -0.08; Ti(s) 0.42 -2.11 -0.03; Ti(s) 2.14 0.49 -0.08; N(s) -0.01 0.06 0.01"}, "run_times": ["a search for a fragment's poses with the learned potential PET-MAD (101 atoms): 578 s on 16 vCPUs (Intel Xeon).", "relaxations with a learned potential, and not DFT (101 atoms): 18 s on one shared H100.", "rev-vdW-DF2 relaxation of a slab, 3 runs (96 to 101 atoms): 72 to 226 s each on 16 vCPUs (AMD EPYC, Intel Xeon).", "rev-vdW-DF2 single point on a slab, with a search for lower electronic states, 3 runs (96 to 101 atoms): 50 to 896 s each on 16 vCPUs (AMD EPYC, Intel Xeon).", "r²SCAN+rVV10 single point on a slab, with a search for lower electronic states, 2 runs (96 to 101 atoms): 125 to 131 s each on 16 vCPUs (AMD EPYC).", "optB88-vdW single point on a slab, with a search for lower electronic states, 2 runs (96 to 101 atoms): 46 to 105 s each on 16 vCPUs (AMD EPYC, Intel Xeon).", "RPBE single point on a slab, with a search for lower electronic states, 2 runs (96 to 101 atoms): 47 to 53 s each on 16 vCPUs (AMD EPYC, Intel Xeon).", "rev-vdW-DF2 force constants of an adsorbate by finite differences in the DFT code (101 atoms): 470 s on 16 vCPUs (Intel Xeon)."]}